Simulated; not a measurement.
{"reaction": "WCl3(OH)3 → WCl3(OH)2 + OH", "what": "Loss of OH from trichlorotrihydroxotungsten as a radical, in the gas", "ligands": {"OH": "hydroxo"}, "about": "Each species is calculated as one uncharged molecule in vacuum, in its lowest form found, whatever its form in a real solid, liquid or vapour. Molecules are chosen to fill series, and some have never been made.", "series": ["Loss of X from WCl3X3 as a radical, in the gas", "Loss of OH from W(OH)ₙCl₆₋ₙ as a radical, in the gas"], "method": {"program": "The DFT code, in Gaussian basis sets, with all electrons and scalar relativity (X2C).", "structures": "Shapes, conformers and spins were searched with the learned potential OrbMol-v2. The lowest few of each spin were then relaxed in PBE0-D3(BJ), which also gave the harmonic vibrations. That used x2c-TZVPPall on C and H, and the energies' basis on other atoms.", "energies": "Single points on those structures, each with a search for lower electronic states, in x2c-TZVPPall (quadruple zeta from K on) with added diffuse functions, and with no counterpoise correction. Open shells are unrestricted, and so is a singlet where that lowers it. Each species has the spin that is lowest in ωB97M-V, which is the main method. ωB97M(2) is a double hybrid. Its second-order term can fail badly for a partly filled d shell, above all in the first row.", "CCSD(T)": "On restricted Hartree–Fock orbitals, in x2c-TZVPPall, plus MP2's change on going to x2c-QZVPPall with added diffuse functions. Hf to Hg instead have cc-pwCVTZ-PP and cc-pwCVQZ-PP, with core potentials. The valence is correlated, with any shells just under it, and the rest is frozen. It isn't extrapolated to a complete basis.", "thermal_terms": "An ideal gas at 1 bar, of rigid rotors with PBE0-D3(BJ)'s unscaled harmonic vibrations. The entropy of modes under about 100 cm⁻¹ is damped by Grimme's formula. Only one conformer counts, so entropies and free energies of floppy molecules are rough. All the methods share these terms, and the spin–orbit shift.", "charges_and_bond_orders": "Intrinsic charges and spin populations come from the DFT code's own form of intrinsic atomic orbitals, and bond orders are Wiberg–Mayer indices in similar orbitals.", "spin_orbit_coupling": "Its shift is that of self-consistent two-component PBE0, in a triple-zeta basis with spin–orbit core potentials on heavy atoms. A light degenerate radical has its first-order lowering instead, and a free F, Cl or Br atom has its hydride's shift plus that lowering (an atom's from the DFT code's built-in PBE atom)."}, "check_against_measurements": "This reaction counts as unchecked, as the check had too few cases like it. On 30 measured transition metals' bond enthalpies (nearly all to F, Cl or methyl, and none of them to Zr or Hf), ωB97M-V is off by a mean of 18 kJ/mol (4.8%), and passes the marks that were set beforehand.", "check_of_the_search": "Of 139 random reactions that were searched again, with 2.5 times the effort and other random starts, 0 of 263 species and 2 of 32 saddles came out over 4 kJ/mol lower. The largest fall in a barrier was 41 kJ/mol (13%). The reaction enthalpies moved by a mean of 0.1 kJ/mol (0.04%). That leaves out 1 whose repeat hadn't ended.", "products_less_reactants": {"enthalpy_at_298_K_kJ_per_mol": {"ωB97M-V": 277.2, "PBE0-D3(BJ)": 287.7, "r²SCAN-D4": 315.3, "ωB97M(2)": 299.0, "CCSD(T)": 295.2}, "agreement": "The 5 values agree on its sign. They span 38 kJ/mol, or 14% of ωB97M-V's.", "its_parts_kJ_per_mol": {"ωB97M-V electronic energy": 292.3, "spin–orbit shift": -5.7, "PBE0-D3(BJ) zero-point energy": -14.9, "heating to 298 K": 5.4}, "PBE0-D3(BJ)_entropy_at_298_K_J_per_mol_K": 167, "ωB97M-V_Gibbs_energy_at_1_bar_kJ_per_mol": {"298 K": 227, "500 K": 194, "700 K": 161}, "D3(BJ)_dispersion's_part_of_PBE0's_value_kJ_per_mol": 7.4}, "the_broken_bond_in_PBE0-D3(BJ)": {"ligand": "OH", "distances_Å": {"W–O": 1.856}, "bond_order": 1.01, "relaxed_force_constant_N_per_m": 378, "ligand's_intrinsic_charge_e": -0.24, "ligand's_Bader_charge_e": -0.46, "electronic_energy_to_part_the_unrelaxed_fragments_kJ_per_mol": 430, "their_relaxation_afterwards_kJ_per_mol": {"the rest": -127, "the ligand": 0}}, "ceilings_on_the_rate": {"method": "A rough ceiling, as no path was searched: the equilibrium constant, times the rate at which the two products would rejoin if every collision of hard spheres 5 Å across did so, and at most kT/h. A barrier to rejoining, a change of spin or the need to line up makes the real rate lower, perhaps by powers of ten. It's the forward rate alone, in the high-pressure limit, so a small molecule at a reactor's pressure can be far slower, and a surface far faster. The rates aren't checked against measurements, and an error of 10 kJ/mol changes one 8-fold at 300 °C. The methods share their entropies, whose error can be tenfold too, and isn't in the spread.", "200 °C": {"log10_of_the_rate_per_s": {"ωB97M-V": -11.9, "PBE0-D3(BJ)": -13.1, "r²SCAN-D4": -16.1, "ωB97M(2)": -14.3, "CCSD(T)": -13.9}, "spread_across_methods_in_powers_of_ten": 4.2, "in_ωB97M-V": {"set_by": "the products' parting", "ΔH_kJ_per_mol": 277, "log10_of_the_prefactor_of_exp(−ΔH/RT)_per_s": 18.7}}, "300 °C": {"log10_of_the_rate_per_s": {"ωB97M-V": -6.6, "PBE0-D3(BJ)": -7.6, "r²SCAN-D4": -10.1, "ωB97M(2)": -8.6, "CCSD(T)": -8.2}, "spread_across_methods_in_powers_of_ten": 3.5, "in_ωB97M-V": {"set_by": "the products' parting", "ΔH_kJ_per_mol": 276, "log10_of_the_prefactor_of_exp(−ΔH/RT)_per_s": 18.6}}, "400 °C": {"log10_of_the_rate_per_s": {"ωB97M-V": -2.9, "PBE0-D3(BJ)": -3.7, "r²SCAN-D4": -5.9, "ωB97M(2)": -4.6, "CCSD(T)": -4.3}, "spread_across_methods_in_powers_of_ten": 3.0, "in_ωB97M-V": {"set_by": "the products' parting", "ΔH_kJ_per_mol": 275, "log10_of_the_prefactor_of_exp(−ΔH/RT)_per_s": 18.5}}}, "species": [{"species": "WCl3(OH)3", "name": "trichlorotrihydroxotungsten", "formula": "H3Cl3O3W", "spin": "singlet", "starts_relaxed": {"by the learned potential": 40, "by DFT, until clearly higher": 3}, "in_PBE0-D3(BJ)": {"bonds_to_the_centre": [{"ligand": "Cl", "count": 1, "distances_Å": {"W–Cl": 2.354}, "bond_order": 0.74, "relaxed_force_constant_N_per_m": 154, "ligand's_intrinsic_charge_e": -0.39}, {"ligand": "Cl", "count": 1, "distances_Å": {"W–Cl": 2.289}, "bond_order": 0.88, "relaxed_force_constant_N_per_m": 216, "ligand's_intrinsic_charge_e": -0.28}, {"ligand": "Cl", "count": 1, "distances_Å": {"W–Cl": 2.388}, "bond_order": 0.73, "relaxed_force_constant_N_per_m": 146, "ligand's_intrinsic_charge_e": -0.41}, {"ligand": "OH", "count": 3, "distances_Å": {"W–O": 1.852}, "bond_order": 1.06, "relaxed_force_constant_N_per_m": 431, "ligand's_intrinsic_charge_e": -0.23}], "angles_degrees": {"Cl–W–Cl": [88, 99, 173], "Cl–W–O": [81, 83, 89, 90, 91, 172], "O–W–O": [99, 162]}, "centre's_charge_e": {"intrinsic": 1.79, "Bader": 2.99}, "dipole_moment_D": 0.43, "highest_filled_level_eV": -8.64, "orbital_gap_eV": 4.29, "zero_point_energy_kJ_per_mol": 119.1, "entropy_at_298_K_J_per_mol_K": 428, "strongest_harmonic_infrared_bands_[cm⁻¹,km/mol]": [[457, 224], [625, 320], [643, 546], [3869, 237], [3882, 371]], "atoms_Å": "W 0.000 0.000 0.000; Cl 0.078 1.265 -1.984; Cl -0.005 -1.459 1.764; Cl -0.585 1.999 1.167; O -1.844 -0.118 -0.122; H -2.471 0.513 0.241; O 0.460 -1.398 -1.130; H 0.599 -1.309 -2.077; O 1.699 0.576 0.461; H 1.902 1.370 0.961"}}, {"species": "WCl3(OH)2", "name": "trichlorodihydroxotungsten", "formula": "H2Cl3O2W", "spin": "doublet", "⟨S²⟩_in_ωB97M-V": 0.754, "starts_relaxed": {"by the learned potential": 32, "by DFT, until clearly higher": 8}, "in_PBE0-D3(BJ)": {"bonds_to_the_centre": [{"ligand": "Cl", "count": 1, "distances_Å": {"W–Cl": 2.284}, "bond_order": 0.9, "relaxed_force_constant_N_per_m": 247, "ligand's_intrinsic_charge_e": -0.32}, {"ligand": "Cl", "count": 1, "distances_Å": {"W–Cl": 2.366}, "bond_order": 0.69, "relaxed_force_constant_N_per_m": 162, "ligand's_intrinsic_charge_e": -0.45}, {"ligand": "Cl", "count": 1, "distances_Å": {"W–Cl": 2.249}, "bond_order": 0.99, "relaxed_force_constant_N_per_m": 280, "ligand's_intrinsic_charge_e": -0.28}, {"ligand": "OH", "count": 2, "distances_Å": {"W–O": 1.846}, "bond_order": 1.06, "relaxed_force_constant_N_per_m": 420, "ligand's_intrinsic_charge_e": -0.26}], "angles_degrees": {"Cl–W–Cl": [91, 93, 176], "Cl–W–O": [86, 92, 114], "O–W–O": [131]}, "centre's_charge_e": {"intrinsic": 1.57, "Bader": 2.57}, "centre's_intrinsic_spin_population": 0.85, "dipole_moment_D": 2.33, "highest_filled_level_eV": -6.67, "orbital_gap_eV": 2.68, "zero_point_energy_kJ_per_mol": 81.6, "entropy_at_298_K_J_per_mol_K": 412, "strongest_harmonic_infrared_bands_[cm⁻¹,km/mol]": [[372, 96], [460, 214], [641, 567], [707, 81], [3849, 332]], "atoms_Å": "W 0.000 0.000 0.000; Cl -0.430 1.609 -1.562; Cl 0.367 -1.785 1.508; Cl 1.006 1.442 1.403; O -1.799 -0.247 0.330; H -2.102 -1.017 0.822; O 1.152 -0.883 -1.140; H 1.441 -1.780 -0.942"}}, {"species": "OH", "name": "hydroxyl radical", "formula": "HO", "smiles": "[OH]", "spin": "doublet", "⟨S²⟩_in_ωB97M-V": 0.753}], "run_times": ["search over shapes, conformers and spins, with the learned potential OrbMol-v2, 3 runs (2 to 10 atoms): 14 to 111 s each on 4 vCPUs (AMD EPYC, Intel Xeon).", "PBE0-D3(BJ) relaxations and vibrations, in the DFT code, 2 runs (8 to 10 atoms): 533 to 1,956 s each on 8 vCPUs (AMD EPYC).", "single points in four functionals, with PBE0's charges and bond orders, in the DFT code, 2 runs (8 to 10 atoms): 141 to 159 s each on 8 vCPUs (AMD EPYC).", "PBE0-D3(BJ) relaxations and vibrations, in the DFT code (2 atoms): 5 s on 4 vCPUs (AMD EPYC).", "single points in four functionals, with PBE0's charges and bond orders, in the DFT code (2 atoms): 8 s on 4 vCPUs (AMD EPYC).", "PBE0 single points without and with spin–orbit coupling, in the DFT code, 3 runs (2 to 10 atoms): 4 to 108 s each on 4 vCPUs (AMD EPYC).", "CCSD(T) in a triple-zeta basis, and MP2 in a quadruple-zeta one, in the DFT code, 2 runs (8 to 10 atoms): 245 to 1,050 s each on 16 vCPUs (AMD EPYC).", "CCSD(T) in a triple-zeta basis, and MP2 in a quadruple-zeta one, in the DFT code (2 atoms): 3 s on 4 vCPUs (AMD EPYC).", "PBE0-D3(BJ) single points of the two unrelaxed fragments, in the DFT code (8 atoms): 27 s on 4 vCPUs (AMD EPYC)."]}